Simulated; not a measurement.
{"material": "amorphous C₅₆B₄₄ at 2.977 g/cm³", "nominal_atomic_percent": {"B": 44.0, "C": 56.0}, "how_its_cells_were_made": "Learned potentials (NEPs) cooled 6 melts of about 100 atoms (starting temperature 4000 to 4400 K) at 8.8 to 150 K/ps, at the stated density. Of several coolings of each, the amorphous one of lowest energy was annealed by the learned potential PET-MAD. The amorphous ones were 6 from NEP89. VASP, in r²SCAN+rVV10 without spin, then relaxed each glass's atoms at 0 K. Springs hindered gas molecules from forming while it was hot. The density is an input. So fast a quench leaves far more dangling bonds than a real film has, and the composition may really crystallise or unmix.", "cell": "Number 1 of 6. One cell's values scatter about the glass's.", "atoms_in_the_cell": {"B": 44, "C": 56}, "structure": {"method": "A learned potential's quench, last relaxed in r²SCAN+rVV10 by our DFT code.", "cubic_cell_side_angstrom": 8.62, "positions_angstrom": {"B": [[6.43, 5.0, 4.72], [0.54, 1.83, 2.35], [3.19, 3.41, 3.05], [0.96, 7.33, 6.74], [5.81, 8.09, 5.16], [5.95, 1.08, 0.03], [4.05, 8.14, 5.5], [7.79, 3.29, 0.15], [6.28, 1.14, 6.19], [7.14, 7.7, 4.22], [7.99, 2.7, 4.92], [6.75, 4.36, 6.26], [4.15, 2.38, 5.44], [5.02, 1.06, 4.26], [0.77, 3.48, 3.09], [4.74, 5.67, 3.14], [7.6, 5.93, 5.89], [1.25, 0.32, 2.97], [2.62, 5.88, 2.67], [8.32, 1.85, 7.71], [5.87, 1.22, 2.61], [3.5, 1.29, 3.56], [0.84, 4.64, 5.67], [2.37, 8.08, 2.03], [5.76, 8.33, 3.5], [0.68, 6.35, 4.14], [2.87, 4.88, 0.8], [8.31, 0.88, 3.56], [4.18, 3.98, 7.42], [2.17, 0.08, 0.34], [0.79, 7.32, 2.09], [6.31, 5.19, 8.48], [1.92, 2.83, 2.03], [0.15, 5.28, 8.13], [7.28, 5.24, 3.01], [5.97, 7.8, 8.04], [7.32, 6.42, 1.58], [1.85, 2.9, 4.84], [6.63, 3.72, 3.39], [1.98, 1.15, 1.61], [0.07, 3.42, 7.3], [4.29, 2.17, 0.82], [7.65, 2.13, 1.63], [7.6, 8.55, 5.75]], "C": [[7.22, 0.03, 2.9], [5.62, 2.17, 5.26], [0.01, 1.17, 5.09], [1.11, 5.86, 2.76], [3.13, 8.29, 7.69], [3.45, 1.72, 6.69], [1.23, 2.29, 7.44], [7.8, 1.43, 6.3], [2.14, 2.89, 8.29], [7.5, 1.25, 0.31], [5.49, 0.46, 7.34], [4.93, 5.54, 4.67], [1.43, 6.01, 7.59], [4.38, 4.55, 1.08], [3.68, 4.74, 2.43], [0.34, 4.21, 0.81], [7.55, 7.42, 8.08], [4.86, 7.42, 2.66], [4.09, 0.39, 6.87], [1.72, 6.87, 5.25], [4.98, 6.74, 5.68], [2.83, 7.78, 4.57], [6.26, 2.75, 2.29], [3.91, 4.6, 5.17], [5.88, 6.05, 2.15], [1.52, 1.37, 5.17], [5.72, 4.12, 7.38], [0.56, 3.62, 4.62], [1.76, 7.35, 0.81], [7.71, 6.24, 4.29], [5.36, 3.29, 1.09], [2.24, 0.53, 4.18], [5.14, 0.73, 1.3], [2.45, 6.25, 0.05], [0.18, 4.76, 2.26], [1.97, 1.33, 6.57], [3.28, 3.44, 4.61], [3.43, 5.08, 6.43], [7.96, 7.35, 6.64], [8.28, 4.67, 6.65], [7.83, 7.85, 1.8], [5.25, 5.71, 0.83], [3.31, 7.27, 3.11], [6.32, 3.62, 0.02], [3.31, 2.04, 2.17], [1.78, 3.75, 0.75], [7.77, 8.43, 0.47], [6.56, 3.24, 4.87], [1.84, 8.55, 7.13], [3.64, 6.94, 7.99], [3.52, 2.61, 7.97], [4.15, 6.32, 6.74], [4.83, 7.05, 0.26], [1.98, 5.53, 6.25], [7.55, 6.08, 0.08], [4.77, 8.02, 1.34]]}}, "density": {"method": "It's an input.", "g_per_cm3": 2.98}, "pressure": {"method": "The static pressure at that density, in r²SCAN+rVV10 by our DFT code.", "known_error": "It was within 1.5 GPa of VASP's in 19 films. It depends on the quench, and isn't a prediction of a deposited film's stress.", "caution": "Some of these results are doubtful; see the notes after them.", "gpa": 20.1, "notes_on_the_results": {"caution": ["At this density the quenched network is strongly compressed, so the values below aren't those of a film that is free of stress."]}}, "thermal_conductivity": {"method": "Calculated by the harmonic theory of Allen and Feldman, in r²SCAN+rVV10 without spin, by our plane-wave PAW DFT code. That relaxed the cell's atoms again at its volume, to 0.003 eV/Å, and found its force constants by perturbation theory, at 500 eV and the k-point (¼, ¼, ¼). They were interpolated to 4×4×4 wavevectors, with the long-ranged forces of the Born charges. A mode's diffusivity sums its couplings to the others by the heat flux, and we gave that sum's delta function a Gaussian's standard deviation of 2.6 meV, which is four spacings of the lower half of the modes. The modes have Bose–Einstein statistics, and the structure is frozen at every temperature. Anharmonicity, the long free paths of sound waves, any electrons' heat and a film's interfaces are left out.", "known_error": "It failed its check, and can read far too low. For 17 films of silicon nitride, silicon and carbon at room temperature, it gave a median 0.7 of the measured value, and 0.4 to 1.0 for eight in ten. It told them apart no better than one constant does. Hydrogenated silicon came out at a third of the measured value, and a bulk diamond-like carbon at under a tenth. Three carbon films read 0.8 to 1.5 at room temperature, and 0.4 to 0.9 at 100 K.", "cautions": ["Some of these results are doubtful; see the notes after them."], "at_300_k_w_per_m_k": 2.02, "along_x_y_and_z_at_300_k_w_per_m_k": [2.08, 1.9, 2.07], "by_temperature_w_per_m_k": {"100 K": 0.474, "150 K": 0.906, "200 K": 1.33, "250 K": 1.71, "300 K": 2.02, "400 K": 2.47, "500 K": 2.76, "600 K": 2.94}, "notes_on_the_results": {"cautions": ["In this cell, halving or doubling the Gaussian changes the value at 300 K by 12%.", "In this cell, halving or doubling the Gaussian changes the value at 100 K by 39%."]}}, "dielectric_response": {"method": "Perturbation theory in r²SCAN+rVV10 by our DFT code, on a shifted 2×2×2 mesh, with the ions' part from the harmonic modes at Γ. One soft mode can dominate that part in a cell.", "known_error": "These weren't checked against measurements, and defect levels in a quenched cell's gap can inflate them. In 16 cells the electronic constant was a median 7% above that of a method in VASP, and the static one 11%. In this cell, the program warned that the k-points may be too few for this response.", "electronic_dielectric_constant": 15.9, "static_dielectric_constant": 20.3, "mean_born_charges_e": {"B": 1.06, "C": -0.83}}, "run_times": ["r²SCAN+rVV10 relaxation, perturbation theory with a field and Allen–Feldman sums in our DFT code (100 atoms): 321 s on 16 vCPUs (AMD EPYC)."]}